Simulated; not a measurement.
{"material": "I4/mmm In(101) on R3m MoS₂(0001)", "family": "metals on semiconductors and insulators", "design": {"substrate": "MoS2 R3m", "film": "In", "fit": 1}, "method": "One abrupt interface between two stoichiometric slabs in vacuum, at 0 K, with the film strained to the substrate. Indices are on the axes of each space group's standard setting. Each crystal was relaxed beforehand in r²SCAN+rVV10 in VASP. The learned potential PET-MAD ranked its faces and endings, and with D3 chose the arrangement, and but for magnetic metals and some other magnets set the film's thinning and inner displacements and each slab's far face, which DFT holds as they are. r²SCAN+rVV10 in our DFT code (PAW, 480 eV, dipole correction) relaxed up to 6 Å on each side of the interface, and the same atoms of each slab alone, for up to three pairs of endings. The values are those of the pair with the highest work of separation less the cost of its two cuts, which is the potential's less what the bare slabs gain in DFT. Band edges are those of the unstrained bulk crystals in HSE06, plus any spin–orbit shift from r²SCAN in VASP, lined up by the atoms' potentials in each slab's middle, and followed to the interface along any field there.", "check_against_measurements": {"summary": "The barriers were compared with published measurements on 249 pairs, whatever face was measured and with a pair's two barriers related by its measured gap, and were 0.45 eV off for electrons and 0.53 for holes (root mean square), with the largest misses on wide gaps. Their differences between two substrates under one metal beat predicting none, though for electrons only narrowly without the gaps of over 5 eV, but those between two metals on one substrate didn't: they were 0.44 eV off against 0.38, though 70% of those measured at 0.2 eV or more had the right sign. The works were compared with those of 62 pairs, mostly from liquid drops on ceramics or glass and then raised by 28% (the median by which the solid metals' calculated surface energies exceed their liquids' measured surface tensions), and were 0.76 J/m² too high on average, most of all on nitrides, SiC and diamond, and their differences were worse than predicting none (1.04 against 0.54 J/m²). The dipole is unchecked. Where two metals' barriers were calculated to differ by 0.65 eV or more, the measured difference was typically a third of that, so a ranking of metals is the calculation's, and may not hold in real contacts. The 25 electron barriers that were calculated at 0.6 eV or less, with 1.5 eV or more for holes, were 0.5 eV too low on average. About a fifth of the library was added after this comparison: most of its magnets, ordered alloys and semimetals, every crystal of over 24 atoms, and those with Pr, Nd or a noble gas. Eleven electron barriers with those metals, seven of them Cr's, were then 0.77 eV off, or 0.43 without Cr on BN, which was 2.2 eV too low. Three more were stopped unfinished.", "properties": {"electron barrier": {"bar": "missed, with an error in a change of substrate of 0.63 eV, against a bar of 0.40 and 1.31 for predicting no change", "least_change_taken_as_resolved": "0.65 eV"}, "hole barrier": {"bar": "missed, with an error in a change of substrate of 0.80 eV, against a bar of 0.40 and 1.71 for predicting no change", "least_change_taken_as_resolved": "0.8 eV"}}, "failed": {"a barrier's change between two metals on one substrate": "an error of 0.44 eV, against a bar of 0.40 and 0.38 for predicting no change", "work of separation": "an error in a change of 1.04 J/m², against a bar of 0.45 and 0.54 for predicting no change"}}, "warnings": ["Nothing tests how far the two crystals would react in time, or whether this interface could be grown. Other faces, endings or oxygen contents can give very different values."], "caution": "Some of these results are doubtful; see the notes after them.", "substrate": {"formula": "MoS2", "space_group": "R3m", "face": "(0001)", "cells_in_the_ending": 1, "outer_planes_before_relaxing": "S, Mo at 1.6 Å", "on_the_relaxed_bare_face": "each element's outermost atom lies at a depth of 0.0 Å for S and 1.6 Å for Mo", "hse06_gap_eV": 1.41, "r2scan_rvv10_gap_without_spin_orbit_coupling_eV": 1.02, "spin_orbit_coupling_included": true, "bare_ionisation_energy_eV": 5.74, "bare_electron_affinity_eV": 4.32}, "film": {"formula": "In", "space_group": "I4/mmm", "face": "(101)", "cells_in_the_ending": 1, "outer_planes_before_relaxing": "In, In at 2.7 Å", "note": "The lattice lengths are the unstrained crystal's, and the bare levels the strained film's.", "bare_work_function_eV": 3.92}, "fit": "1 cell of In(101) on 1 of MoS₂(0001), with [010] along [1-210], in 8.7 Å² and 17 atoms; the film is strained by −3.9% and −4.5% in the plane and +6.5% along its normal", "values": {"electron_barrier_eV": 0.36, "hole_barrier_eV": 1.05, "work_of_separation_J_per_m2": 0.53, "shortest_distance_across_A": 3.02, "interface_dipole_eV": -0.77}, "standard_errors": {}, "definitions": {"electron_barrier_eV": "The substrate's conduction edge less the Fermi level.", "hole_barrier_eV": "The Fermi level less the substrate's valence edge.", "work_of_separation_J_per_m2": "The energy to part the interface into two relaxed slabs, with the film still strained.", "shortest_distance_across_A": "The shortest distance between an atom of the substrate and one of the film.", "interface_dipole_eV": "How far joining raises the film's levels against the substrate's, from where a common vacuum level puts them."}, "search": ["the learned potential PET-MAD, with D3's dispersion, relaxed 32 placings, and has a work of separation of 0.59 J/m² for this one", "MoS₂ ends, before relaxing and in one cell of its face, in S, Mo at 1.6 Å"], "other_endings": [], "bonding": "shortest distance across 3.02 Å (In–S, the film's atom first); contacts within 1.17 times their covalent radii and 0.7 Å of both atoms' shortest: none", "structure": {"cell_A": [[3.178, 0.0, 0.0], [-1.589, 2.752, 0.0], [0.0, 0.0, 50.4]], "symbols": "S Mo S S Mo S S Mo S S Mo S In In In In In", "substrate_atoms": 12, "positions_from_the_learned_potential_A": [[1.59, 0.93, 7.19], [-0.0, 0.01, 8.75], [1.59, 0.93, 10.3], [-0.0, 0.0, 13.34], [-0.0, 1.83, 14.89], [0.0, 0.0, 16.44], [-0.0, 1.83, 19.54], [1.59, 0.92, 21.09], [0.0, 1.83, 22.65], [1.57, 0.91, 25.65], [1.57, 2.75, 27.22], [1.57, 0.91, 28.77], [1.46, 1.14, 43.21], [3.05, 0.2, 40.38], [-0.13, 2.01, 37.55], [1.6, 0.9, 34.74], [1.49, 0.94, 31.69]], "relaxed_positions_A": [[1.59, 0.93, 7.19], [-0.0, 0.01, 8.75], [1.59, 0.93, 10.3], [0.0, 0.0, 13.34], [0.0, 1.83, 14.89], [0.0, 0.0, 16.44], [0.0, 1.83, 19.54], [1.59, 0.92, 21.09], [0.0, 1.83, 22.65], [1.58, 0.91, 25.65], [1.58, 2.74, 27.2], [1.58, 0.91, 28.76], [1.41, 1.17, 43.34], [3.0, 0.23, 40.52], [-0.18, 2.04, 37.69], [1.61, 0.9, 34.84], [1.52, 0.92, 31.78]], "largest_force_eV_per_A": 0.024}, "notes_on_the_results": {"known_limit": "Against measurements of liquid metals on crystals with a gap, this method's works of separation did worse than predicting no change. They are those of ideal, clean faces, and can be many times the measured ones, above all on diamond, SiC and nitrides. Our DFT code often warns that a k-mesh, which is shifted off Γ, lacks the crystal's symmetry. For 107 bulk crystals with that warning, the HSE06 gaps were within 0.1 eV of VASP's. Its effect on the slabs is untested. ", "warnings": ["The joined cell has rearranged, moving an atom of In in In by 2.0 Å, and another search could end elsewhere.", "The calculated cell of In differs in shape from its measured one by over 5%, so the fit and the strains may not be the real crystal's."]}, "run_times": ["structure search with the learned potential PET-MAD and D3 (17 atoms): 67 s on 16 vCPUs (AMD EPYC).", "r²SCAN+rVV10 potentials and edges of a bulk crystal in our DFT code (3 atoms): 9 s on 16 vCPUs (AMD EPYC).", "HSE06 band edges of a bulk crystal in our DFT code (3 atoms): 17 s on 16 vCPUs (AMD EPYC).", "r²SCAN+rVV10 relaxation of a slab in our DFT code, 3 runs (5 to 17 atoms): 11 to 29 s each on 16 vCPUs (AMD EPYC).", "r²SCAN+rVV10 single point of a slab in our DFT code, 3 runs (5 to 17 atoms): 6 to 23 s each on 16 vCPUs (AMD EPYC)."]}